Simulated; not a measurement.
{"formula": "KBeInCl4", "space_group": "P2_1/m", "property": "spin–orbit splittings at the band edges", "method": {"name": "r²SCAN with spin–orbit coupling", "program": "dft", "known_error": "In our tests on 11 semiconductors with no atom heavier than tellurium, r²SCAN's split-off energies were typically 5% under the measured ones (in Carrier and Wei, arXiv:cond-mat/0403409), while its gaps are usually too narrow, and its spin splittings have had only one test against measurement (Sakano et al., arXiv:1205.3005)."}, "notes": ["The bands, and so the gap, were made self-consistent with spin–orbit coupling, with no atom moved.", "The crystal has an inversion, which with time reversal keeps every level twofold, so no band's spins are split.", "Coordinates of k are in the reciprocal axes of the conventional cell.", "The remaining notes are on the crystal's structure and ground state.", "The gap of a halide in r²SCAN+rVV10 is typically 25 to 35% too narrow, by our tests."], "structure": {"cell": {"a": 6.345, "b": 6.669, "c": 8.917, "beta": 109.44}, "sites": [["K", "2e", 0.2049, 0.25, 0.0261], ["Be", "2e", 0.8241, 0.25, 0.2251], ["In", "2e", 0.315, 0.25, 0.5831], ["Cl", "2e", 0.5978, 0.25, 0.3383], ["Cl", "2e", 0.677, 0.25, 0.9839], ["Cl", "4f", -0.0257, 0.5064, 0.712]], "relaxed_in": "r²SCAN+rVV10", "starting_structure": "a calculated one from the Alexandria database"}, "values": {"r²SCAN_gap_without_the_coupling_eV": 4.31, "r²SCAN_gap_with_the_coupling_eV": 4.25, "valence_top_at": "zone-boundary point k = (0, 0.5, 0.5)", "conduction_bottom_at": "near k = (0.38, 0, 0.23)", "valence_spin_splitting_meV": 0, "valence_spin_splitting_coefficient_α_eV_Å": 0, "conduction_spin_splitting_meV": 0, "conduction_spin_splitting_coefficient_α_eV_Å": 0}, "ground_state": {"method": "r²SCAN+rVV10", "program": "dft", "energy_above_hull_meV_per_atom": 0, "magnetic_order": "none"}, "notes_on_the_results": {"notes": ["Without the coupling, neither edge is a threefold level that lies clear of the other bands, so no split-off energy is given."]}, "run_times": {"this_property": ["r²SCAN single point (14 atoms, 24 k-points): 10 s on 4 vCPUs (Intel Xeon).", "r²SCAN single point (14 atoms, 120 k-points): 11 s on 16 vCPUs (Intel Xeon).", "r²SCAN single point with band energies, 2 runs (14 atoms, 24 k-points): 8 s (bands at 87 k-points) and 11 s (bands at 50 k-points) on 16 vCPUs.", "r²SCAN single point with band energies (14 atoms, 24 k-points, bands at 23 k-points): 16 s on 4 vCPUs (Intel Xeon).", "r²SCAN+SOC single point with band energies (14 atoms, 24 k-points, with a search for the band edges over many further k-points): 12 s on 16 vCPUs (Intel Xeon).", "Together these used 13 vCPU-minutes."]}}